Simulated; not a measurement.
{"formula": "CaPd7", "space_group": "Fm-3m", "property": "relaxed structure and formation energy", "method": {"name": "r²SCAN", "program": "dft", "known_error": "On alloys and other crystals with few anions or none in our tests, it missed measured formation enthalpies by 0.05 eV per atom and volumes by 1.5% on average. Its competing phases and elements may have used any of our builds. Put on one zero, their energies agreed within 0.13 meV per atom in nine of ten, but about one magnetic run in fifty ended in another state."}, "notes": ["A learned potential took the relaxation's first steps, and DFT finished it. No distortion of lower symmetry was looked for, except any that an order of spins or orbitals brings, so the crystal may be unstable against one.", "The hull is built from a list of measured and predicted phases of these elements, in the same method. Most of those were relaxed by a learned potential and then loosely by DFT, which in a few left the potential's cell as it was.", "In our tests the cohesive energies of 22 transition metals missed by 0.4 eV per atom on average, and a compound carries its elements' errors in proportion.", "The states at the Fermi level are averaged over about 0.1 eV.", "A label such as Pd1 counts that element's sites, in the structure's order.", "The formation energy is relative to fcc Ca and fcc Pd (ferromagnetic in r²SCAN, unlike the real metal; the moments lower that metal by about 10 meV per Pd atom).", "Our list of phases has no other structure of this formula, so none was compared."], "structure": {"cell": {"a": 7.964}, "sites": [["Ca", "4a", 0, 0, 0], ["Pd", "4b", 0.5, 0.5, 0.5], ["Pd", "24d", 0, 0.25, 0.25]], "relaxed_in": "r²SCAN", "before_relaxation": {"source": "a calculated one from the Alexandria database", "space_group": "Fm-3m", "cell": {"a": 8.04}, "sites": [["Ca", "4a", 0, 0, 0], ["Pd", "4b", 0.5, 0.5, 0.5], ["Pd", "24d", 0, 0.25, 0.25]]}}, "values": {"formation_energy_eV_per_atom": -0.282, "energy_above_hull_meV_per_atom": 4, "cohesive_energy_eV_per_atom": 4.13, "band_gap_eV": 0.0, "states_at_fermi_level_per_eV_per_atom": 1.44, "unenhanced_sommerfeld_coefficient_mJ_per_K2_per_mol_of_atoms": 3.4, "density_g_per_cm3": 10.32, "volume_Å3_per_atom": 15.78, "magnetic_order": "none", "dimensions_of_bonding": 3, "is_polar": false, "nearest_neighbours_Å": {"Ca–Pd": 2.82, "Pd–Pd": 2.82}, "neighbours": {"Ca": "12 Pd at 2.82 Å [cuboctahedron]", "Pd1": "12 Pd at 2.82 Å [cuboctahedron]", "Pd2": "10 Pd at 2.82 Å and 2 Ca at 2.82 Å [cuboctahedron]"}, "lowest_mixture_of_other_formulas": [{"formula": "CaPd3", "space_group": "R-3m", "share_of_atoms": 0.5, "formation_energy_eV_per_atom": -0.571, "structure_is_by_analogy": true}, {"formula": "Pd", "share_of_atoms": 0.5}], "energy_above_that_mixture_meV_per_atom": 4}, "notes_on_the_results": {"notes": ["The relaxed crystal is itself among the listed phases, one from Alexandria.", "Weak moments appear on a coarse mesh of k-points, but not on the finest."]}, "run_times": {"relaxation_and_ground_state": ["The learned potential PET-MAD, first guess at the structure, which DFT may not use (8 atoms): 11 s on 4 vCPUs (Intel Xeon).", "r²SCAN single point, 16 runs (8 atoms): from 5 s to 36 s (both of those: 7×7×7 k-mesh, spin-polarised, light settings) on 4 vCPUs, summing to 3.3 min.", "r²SCAN single point (16 atoms, 216 k-points, spin-polarised, light settings): 10 s on 16 vCPUs (AMD EPYC).", "r²SCAN single point (8 atoms, 7×7×7 k-mesh, spin-polarised, light settings): 3 s on one H100 GPU.", "r²SCAN relaxation, 2 runs (8 atoms, 7×7×7 k-mesh, spin-polarised, 4 steps): 8 to 9 s each on 16 vCPUs (Intel Xeon).", "r²SCAN single point with band energies (8 atoms, 7×7×7 k-mesh, bands at 72 k-points): 7 s on 4 vCPUs (Intel Xeon 6975P-C).", "Together these used 22 vCPU-minutes and 3 s of an H100."]}}